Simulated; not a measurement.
{"formula": "Ca5AuZn4", "space_group": "P4/mmm", "property": "plasma frequency and Fermi velocity", "method": {"name": "r²SCAN", "program": "The DFT code and BoltzTraP2 26.3.1", "known_error": "In our tests on 28 metals, its plasma frequencies missed the measured ones by 13% in the median and were mostly too high, most of all in the magnets Fe and FeSn, at 1.7 and 2.6 times the measured."}, "notes": ["BoltzTraP2 interpolated the bands from 1368 irreducible k-points. The sums over the Fermi surface are at 300 K, without spin–orbit coupling. The plasma frequency is Drude's, unscreened. All electrons are taken to have one mean free path λ, which isn't calculated. Correlations that make electrons heavier are left out."], "values": {"plasma_frequency_eV": 5.65, "rms_fermi_velocity_1e5_m_per_s": 6.82, "resistivity_times_mean_free_path_1e-16_ohm_m2": 11.5, "lowest_plasma_frequency_eV": 5.38, "highest_plasma_frequency_eV": 5.78, "resistivity_times_mean_free_path_along_best_axis_1e-16_ohm_m2": 10.8, "resistivity_times_mean_free_path_along_worst_axis_1e-16_ohm_m2": 13.1}, "structure": {"cell": {"a": 3.646, "c": 18.203}, "sites": [["Ca", "1a", 0, 0, 0], ["Ca", "2g", 0, 0, 0.2008], ["Ca", "2g", 0, 0, 0.4029], ["Au", "1d", 0.5, 0.5, 0.5], ["Zn", "2h", 0.5, 0.5, 0.1007], ["Zn", "2h", 0.5, 0.5, 0.2996]], "relaxed_in": "r²SCAN", "starting_structure": "a calculated one from the Alexandria database"}, "ground_state": {"method": "r²SCAN", "program": "dft", "energy_above_hull_meV_per_atom": 50, "magnetic_order": "none"}, "notes_on_the_results": {"notes": ["The plasma frequency is 5.78 eV in the ab plane and 5.38 along c, with a root mean square of 5.65. On their own k-mesh, these sums have 0.63 states per eV and atom at the Fermi level.", "The resistivity times λ is 10.8 × 10⁻¹⁶ Ω m² in the ab plane and 13.1 along c, with a harmonic mean of 11.5."]}, "run_times": {"this_property": ["r²SCAN single point with band energies (10 atoms, 256 k-points, bands at 45 k-points): 21 s on 4 vCPUs (AMD EPYC).", "r²SCAN single point with band energies, 8 runs (10 atoms, 256 k-points): from 14 s (bands at 240 k-points) to 43 s (bands at 1,368 k-points) on 16 vCPUs (AMD EPYC), summing to 2.6 min.", "BoltzTraP2, band interpolation and Boltzmann transport, 5 runs (10 atoms, 11 bands): from 15 s (45 irreducible k-points) to 26 s (1,368 irreducible k-points) on 4 vCPUs (Intel Xeon), summing to 96 s.", "Together these used 49 vCPU-minutes."]}}